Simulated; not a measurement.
{"material": "Ni₄B₃ on AlN(000-1)", "family": "contacts to nitride semiconductors", "design": {"semiconductor": "AlN", "face": "(000-1)", "contact": "Ni4B3"}, "name": "Ni₄B₃ on AlN(000-1)", "semiconductor": "AlN", "semiconductor_face": "(000-1)", "contact": "Ni4B3", "contact_structure": "relaxed from COD 1510942", "contact_space_group": "C2/c", "spin": "none, so any magnetic order is left out", "terminating_element": null, "segregated_element": null, "method": "Periodic cells of alternating semiconductor and contact, each with two interfaces and its own orientation of the contact, which takes the strain. The learned potential PET-MAD chose each cell's endings and arrangement. Our DFT code then relaxed all but the semiconductor's middle in r²SCAN (PAW, 480 eV). A barrier joins r²SCAN's Fermi level to the bulk's HSE06 band edges through the electrostatic potential in that middle, with spin–orbit coupling in the valence edge. It is the named face's, and the interface energy is the mean of that face's and the opposite one's. The interface energy is against the bulk semiconductor and the strained contact, whose strain energy is the learned potential's, at the chemical potentials given, which are in the middle of any range that is left free, and against the pure element for any added atoms. That with no reservoir has each cell at the potentials that favour it least, of those that the two crystals allow. A relaxation has settled once its forces are under 0.12 eV/Å and the next step promises under 0.03 eV, or once they are under 0.35 eV/Å and two steps have gained under 0.03 eV.", "check_against_measurements": {"summary": "This method failed its comparison with measurements on such contacts. Against published electron barriers of 13 contacts on GaN and AlN, it was 1.16 eV off (root mean square), though studies of n-type and p-type layers differ by more than that among themselves. Within one study, the difference between two contacts was 1.00 eV off, which is worse than the 0.42 eV of predicting none. AlGaN₂, BN, most compounds and interface energies are unchecked. That comparison came before the search was made to favour stoichiometric faces, and a rerun of most of its cases was still worse than predicting none. The calculated gaps of GaN and AlN are 3.15 and 5.61 eV, against a measured 3.43 (Liu et al., MRS Proceedings) and 6.02 (Physical Review B 82, 075208, 2010). So these values are this method's, and aren't known to be a real contact's.", "properties": {}}, "notes": ["with one cell, the barrier is that of the arrangement found, and another search could give a different one", "on this polar face the barrier is rough, as the potential's slope in the semiconductor's middle is followed in a straight line to the face", "every interface is clean and at 0 K; the search lets the outer 3 to 4 Å of each crystal mix, which for a reactive metal can take up most or all of the contact, as that may be only 11 Å thick", "the search is short and can miss the lowest arrangement, and the barriers have no image lowering or band bending", "the k-mesh is shifted to leave out the zone's centre, so states at a band's very edge aren't sampled; a negative barrier means that the Fermi level lies in the band, and its size is rough", "VASP supplied the band edges' small steps from the k-mesh to the true extrema, and the spin–orbit shift", "in choosing the cells, any more or less N than a stoichiometric face has was priced at whichever end of the semiconductor's range of chemical potentials favours it least", "the search could add or remove outer atoms, so the element that meets the contact needn't be the one that usually ends this face"], "electron_barrier_eV": 1.74, "hole_barrier_eV": 3.86, "hse06_band_gap_eV": 5.61, "interface_energy_J_per_m2": 2.1, "interface_energy_with_no_reservoir_J_per_m2": 2.26, "values_are": "means over the cells", "cells_without_a_result": 0, "barrier_standard_error_eV": 0.27, "barrier_standard_error_is": "from the 0.27 eV by which such a contact's cells usually scatter", "chemical_potentials_against_the_elements_eV": {"Al": -1.63, "N": -1.63, "Ni": -0.24, "B": -0.33}, "cells": [{"contact_face": "(001)", "contact_strains_percent": [3.7, -5.2], "area_angstrom2": 75.2, "formula": "Al81B72N81Ni90", "electron_barrier_eV": 1.74, "hole_barrier_eV": 3.86, "interface_energy_J_per_m2": 2.1, "rough_electron_barrier_at_the_opposite_face_eV": 3.06, "k_mesh": [4, 4, 1], "largest_force_eV_per_angstrom": 0.033, "relaxation_settled": true, "thickest_mixed_layer_angstrom": 0.0, "contact_atoms": 162, "contact_atoms_over_3.6_angstrom_from_the_semiconductors": 120, "structure_from_the_learned_potential": {"lattice_angstrom": [[6.212, 5.38, 0.0], [-4.659, 8.069, 0.0], [0.651, -5.289, 40.825]], "species": ["Ni", "Ni", "Ni", "Ni", "Ni", "B", "B", "B", "B", "B", "Ni", "Ni", "Ni", "Ni", "Ni", "B", "B", "B", "B", "B", "Ni", "Ni", "Ni", "Ni", "Ni", "Ni", "Ni", "Ni", "Ni", "Ni", "B", "B", "B", "B", "B", "Al", "Al", "Al", "Al", "Al", "Al", "Al", "Al", "Al", "N", "N", "N", "N", "N", "N", "N", "N", "N", "Al", "Al", "Al", "Al", "Al", "Al", "Al", "Al", "Al", "N", "N", "N", "N", "N", "N", "N", "N", "N", "Al", "Al", "Al", "Al", "Al", "Al", "Al", "Al", "Al", "N", "N", "N", "N", "N", "N", "N", "N", "N", "Al", "Al", "Al", "Al", "Al", "Al", "Al", "Al", "Al", "N", "N", "N", "N", "N", "N", "N", "N", "N", "Al", "Al", "Al", "Al", "Al", "Al", "Al", "Al", "Al", "N", "N", "N", "N", "N", "N", "N", "N", "N", "Al", "Al", "Al", "Al", "Al", "Al", "Al", "Al", "Al", "N", "N", "N", "N", "N", "N", "N", "N", "N", "Al", "Al", "Al", "Al", "Al", "Al", "Al", "Al", "Al", "N", "N", "N", "N", "N", "N", "N", "N", "N", "Al", "Al", "Al", "Al", "Al", "Al", "Al", "Al", "Al", "N", "N", "N", "N", "N", "N", "N", "N", "N", "Al", "Al", "Al", "Al", "Al", "Al", "Al", "Al", "Al", "N", "N", "N", "N", "N", "N", "N", "N", "N", "B", "B", "B", "B", "B", "B", "B", "Ni", "Ni", "Ni", "Ni", "Ni", "Ni", "Ni", "B", "B", "Ni", "Ni", "B", "B", "B", "Ni", "Ni", "Ni", "Ni", "Ni", "Ni", "B", "B", "B", "B", "B", "Ni", "Ni", "Ni", "Ni", "Ni", "B", "B", "B", "B", "B", "Ni", "Ni", "Ni", "Ni", "Ni", "Ni", "Ni", "Ni", "Ni", "Ni", "B", "B", "B", "B", "B", "Ni", "Ni", "Ni", "Ni", "Ni", "B", "B", "B", "B", "B", "Ni", "Ni", "Ni", "Ni", "Ni", "B", "B", "B", "B", "B", "Ni", "Ni", "Ni", "Ni", "Ni", "Ni", "Ni", "Ni", "Ni", "Ni", "B", "B", "B", "B", "B", "Ni", "Ni", "Ni", "Ni", "Ni", "B", "B", "B", "B", "B", "Ni", "Ni", "Ni", "Ni", "Ni", "B", "B", "B", "B", "B", "Ni", "Ni", "Ni", "Ni", "Ni", "Ni", "Ni", "Ni", "Ni", "Ni", "B", "B", "B", "B", "B"], "cartesian_positions_angstrom": [[3.82, 5.252, -14.949], [-0.852, 3.657, -14.92], [2.243, 11.181, -14.909], [-2.41, 9.553, -14.898], [0.689, 7.435, -14.887], [4.046, 7.257, -14.789], [2.482, 3.494, -14.767], [-0.602, 5.651, -14.764], [-3.731, 7.798, -14.747], [0.943, 9.42, -14.734], [-0.295, 10.928, -14.381], [-0.285, 1.261, -14.381], [-1.855, 7.142, -14.376], [1.262, 5.021, -14.369], [2.796, 8.758, -14.338], [4.29, 6.141, -13.118], [-0.337, 4.512, -13.051], [-1.884, 10.441, -13.044], [-3.435, 6.669, -13.05], [1.244, 8.272, -12.95], [0.922, 12.71, -12.772], [-0.653, 8.886, -12.786], [0.933, 2.977, -12.757], [-1.576, 2.764, -12.74], [3.09, 4.426, -12.746], [-2.209, 5.138, -12.711], [-0.016, 6.508, -12.68], [1.542, 10.313, -12.675], [-3.142, 8.677, -12.637], [2.468, 6.762, -12.547], [-0.281, 10.983, -12.427], [-1.832, 7.202, -12.402], [-0.32, 1.291, -12.376], [1.267, 5.018, -12.366], [2.848, 8.829, -12.308], [3.072, 5.369, -10.297], [0.01, 0.017, -10.299], [1.531, 2.71, -10.288], [3.11, 10.734, -10.284], [4.653, 8.057, -10.285], [-0.003, 5.407, -10.268], [1.568, 8.039, -10.262], [-1.544, 8.07, -10.272], [0.036, 10.76, -10.249], [4.64, 6.258, -9.695], [0.023, 8.949, -9.69], [-0.021, 3.606, -9.686], [3.102, 3.572, -9.686], [1.588, 11.671, -9.684], [-3.092, 8.987, -9.678], [-1.566, 6.271, -9.654], [3.102, 8.952, -9.652], [1.547, 6.272, -9.62], [4.655, 6.269, -7.764], [-0.006, 3.591, -7.756], [3.104, 3.585, -7.76], [0.006, 8.96, -7.753], [1.565, 11.662, -7.756], [-3.103, 8.973, -7.753], [-1.556, 6.275, -7.736], [3.104, 8.962, -7.732], [1.552, 6.273, -7.718], [0.006, 10.758, -7.194], [4.66, 8.062, -7.183], [0.002, 0.003, -7.185], [1.549, 2.695, -7.183], [-1.552, 8.073, -7.178], [3.11, 5.373, -7.172], [3.105, 10.757, -7.169], [-0.006, 5.376, -7.165], [1.552, 8.069, -7.162], [-3.106, 5.38, -5.26], [-1.552, 8.072, -5.266], [0.002, 10.76, -5.274], [-1.55, 2.686, -5.268], [-0.002, 5.377, -5.258], [1.553, 8.07, -5.257], [0.001, 0.001, -5.27], [1.553, 2.691, -5.269], [3.11, 5.376, -5.263], [1.551, 11.656, -4.687], [-3.106, 8.966, -4.687], [3.107, 3.582, -4.687], [3.109, 8.964, -4.684], [-1.554, 6.278, -4.683], [-0.001, 8.968, -4.684], [4.66, 6.274, -4.684], [-0.001, 3.583, -4.684], [1.554, 6.273, -4.684], [1.553, 11.656, -2.781], [-3.106, 8.966, -2.781], [3.106, 3.586, -2.781], [3.106, 8.966, -2.781], [-1.553, 6.276, -2.781], [0.0, 8.966, -2.781], [4.659, 6.276, -2.781], [0.0, 3.586, -2.781], [1.553, 6.276, -2.781], [-3.106, 5.38, -2.193], [-1.553, 8.069, -2.193], [0.0, 10.759, -2.193], [-1.553, 2.69, -2.193], [0.0, 5.38, -2.193], [1.553, 8.069, -2.193], [0.0, 0.0, -2.193], [1.553, 2.69, -2.193], [3.106, 5.38, -2.193], [-3.106, 5.38, -0.294], [-1.553, 8.069, -0.294], [0.0, 10.759, -0.294], [-1.553, 2.69, -0.294], [0.0, 5.38, -0.294], [1.553, 8.069, -0.294], [0.0, 0.0, -0.294], [1.553, 2.69, -0.294], [3.106, 5.38, -0.294], [1.553, 11.656, 0.294], [-3.106, 8.966, 0.294], [3.106, 3.586, 0.294], [3.106, 8.966, 0.294], [-1.553, 6.276, 0.294], [0.0, 8.966, 0.294], [4.659, 6.276, 0.294], [0.0, 3.586, 0.294], [1.553, 6.276, 0.294], [1.553, 11.656, 2.193], [-3.106, 8.966, 2.193], [3.106, 3.586, 2.193], [3.106, 8.966, 2.193], [-1.553, 6.276, 2.193], [0.0, 8.966, 2.193], [4.659, 6.276, 2.193], [0.0, 3.586, 2.193], [1.553, 6.276, 2.193], [-3.106, 5.38, 2.781], [-1.553, 8.069, 2.781], [0.0, 10.759, 2.781], [-1.553, 2.69, 2.781], [0.0, 5.38, 2.781], [1.553, 8.069, 2.781], [0.0, 0.0, 2.781], [1.553, 2.69, 2.781], [3.106, 5.38, 2.781], [-3.103, 5.381, 4.669], [-1.553, 8.072, 4.667], [-0.001, 10.762, 4.665], [-1.551, 2.687, 4.668], [0.002, 5.376, 4.663], [1.551, 8.066, 4.668], [-0.001, 0.007, 4.671], [1.558, 2.691, 4.673], [3.109, 5.378, 4.67], [1.55, 11.658, 5.272], [-3.102, 8.968, 5.288], [3.109, 3.588, 5.299], [3.104, 8.962, 5.27], [-1.543, 6.278, 5.286], [-0.001, 8.97, 5.284], [4.653, 6.276, 5.293], [0.001, 3.587, 5.288], [1.55, 6.268, 5.286], [3.108, 8.956, 7.14], [1.546, 11.678, 7.143], [-0.008, 8.97, 7.159], [1.549, 6.251, 7.162], [-1.531, 6.285, 7.163], [0.002, 3.582, 7.169], [-3.102, 8.971, 7.173], [4.649, 6.274, 7.182], [3.105, 3.595, 7.185], [-3.106, 5.385, 7.725], [1.545, 8.053, 7.76], [0.001, 0.009, 7.774], [-1.556, 2.698, 7.787], [1.557, 2.698, 7.801], [0.012, 10.761, 7.816], [-1.544, 8.072, 7.815], [3.09, 5.379, 7.834], [0.003, 5.364, 7.841], [-3.098, 5.409, 9.551], [1.521, 8.02, 9.603], [0.012, 0.104, 9.666], [4.676, 8.021, 9.668], [0.042, 10.774, 9.684], [1.544, 2.628, 9.683], [-1.601, 8.115, 9.708], [0.02, 5.321, 9.732], [3.12, 5.413, 9.739], [3.065, 8.999, 10.127], [1.618, 11.71, 10.213], [-1.567, 6.245, 10.224], [4.65, 6.276, 10.251], [0.03, 8.967, 10.272], [3.122, 3.56, 10.279], [-3.107, 8.98, 10.306], [0.001, 3.516, 10.342], [1.528, 6.286, 10.367], [3.015, 8.918, 11.525], [1.824, 11.905, 11.62], [-1.62, 6.38, 11.653], [0.238, 8.79, 11.701], [3.045, 3.623, 11.694], [-0.051, 3.136, 11.835], [1.386, 6.365, 11.905], [4.847, 6.329, 12.266], [1.097, 1.272, 12.402], [-0.306, 7.142, 12.842], [-1.889, 3.326, 12.841], [2.638, 5.039, 12.9], [1.828, 8.418, 12.916], [1.05, 10.788, 12.944], [1.421, 3.214, 12.938], [1.367, 12.931, 12.987], [-2.97, 6.866, 13.017], [0.19, 4.787, 13.061], [3.146, 6.931, 13.146], [-1.688, 5.363, 13.173], [-0.122, 9.122, 13.323], [-1.374, 10.687, 13.299], [4.55, 4.419, 14.318], [-0.172, 2.606, 14.271], [-1.75, 8.533, 14.356], [2.949, 10.189, 14.382], [1.424, 6.482, 14.452], [1.698, 2.013, 14.494], [1.727, 11.72, 14.743], [-1.32, 4.22, 14.707], [0.185, 7.996, 14.812], [3.278, 5.838, 14.81], [-4.19, 8.354, 14.806], [-1.119, 6.221, 14.991], [3.518, 7.85, 14.973], [1.957, 4.016, 14.988], [0.388, 10.006, 15.08], [3.552, 4.572, 16.136], [-1.078, 2.986, 16.081], [2.024, 10.516, 16.163], [0.458, 6.757, 16.18], [-2.652, 8.918, 16.09], [-1.461, 10.627, 16.586], [4.768, 6.317, 16.428], [1.655, 8.48, 16.537], [0.102, 4.714, 16.518], [-3.007, 6.874, 16.473], [0.774, 12.052, 16.671], [0.764, 2.348, 16.572], [-2.323, 4.513, 16.68], [2.333, 6.127, 16.728], [-0.797, 8.282, 16.7], [0.396, 10.005, 17.109], [-4.262, 8.402, 16.97], [3.524, 7.854, 17.04], [1.936, 4.071, 17.051], [-1.158, 6.24, 17.06], [3.524, 4.595, 18.22], [-1.107, 2.981, 18.185], [1.988, 10.528, 18.228], [0.41, 6.76, 18.239], [-2.718, 8.935, 18.182], [2.188, 2.876, 18.464], [3.756, 6.627, 18.405], [0.645, 8.788, 18.464], [-0.926, 5.015, 18.436], [-4.006, 7.183, 18.385], [-0.557, 10.332, 18.877], [5.653, 6.01, 18.801], [2.559, 8.17, 18.838], [0.996, 4.424, 18.845], [-2.114, 6.581, 18.831], [4.005, 5.547, 19.944], [-0.659, 3.927, 19.944], [2.449, 11.475, 19.953], [0.905, 7.699, 19.966], [-2.215, 9.835, 19.955], [0.612, 12.119, 20.41], [0.61, 2.426, 20.383], [-2.493, 4.585, 20.389], [2.166, 6.194, 20.407], [-0.939, 8.344, 20.404], [2.785, 3.797, 20.471], [4.347, 7.564, 20.432], [1.241, 9.719, 20.471], [-0.323, 5.946, 20.469], [-3.426, 8.106, 20.434], [-0.61, 10.357, 20.922], [5.606, 6.061, 20.889], [2.507, 8.207, 20.905], [0.941, 4.438, 20.909], [-2.166, 6.598, 20.9], [3.953, 5.595, 22.023], [-0.714, 3.963, 22.023], [2.396, 11.507, 22.027], [0.847, 7.736, 22.027], [-2.272, 9.882, 22.03], [1.188, 13.039, 22.432], [1.191, 3.353, 22.438], [-1.911, 5.506, 22.43], [2.746, 7.122, 22.44], [-0.362, 9.275, 22.436], [-0.145, 11.316, 22.642], [-0.13, 1.621, 22.63], [2.975, 9.158, 22.632], [1.422, 5.384, 22.636], [-1.691, 7.539, 22.632], [2.978, 5.889, 23.826], [-1.683, 4.278, 23.828], [1.419, 11.811, 23.822], [-0.132, 8.047, 23.81], [1.42, 2.129, 23.836], [2.603, 3.847, 24.173], [4.166, 7.616, 24.153], [1.055, 9.769, 24.143], [-0.498, 6.0, 24.148], [-3.603, 8.15, 24.154], [4.828, 5.274, 24.367], [0.166, 3.661, 24.368], [-2.939, 5.804, 24.368], [1.728, 7.423, 24.353], [-1.39, 9.575, 24.372], [-0.197, 11.303, 24.712], [-0.182, 1.619, 24.701], [2.918, 9.143, 24.7], [1.362, 5.382, 24.698], [-1.747, 7.53, 24.696]]}, "structure_relaxed_in_r2scan": {"lattice_angstrom": [[6.212, 5.38, 0.0], [-4.659, 8.069, 0.0], [0.739, -5.266, 40.821]], "species": ["Ni", "Ni", "Ni", "Ni", "Ni", "B", "B", "B", "B", "B", "Ni", "Ni", "Ni", "Ni", "Ni", "B", "B", "B", "B", "B", "Ni", "Ni", "Ni", "Ni", "Ni", "Ni", "Ni", "Ni", "Ni", "Ni", "B", "B", "B", "B", "B", "Al", "Al", "Al", "Al", "Al", "Al", "Al", "Al", "Al", "N", "N", "N", "N", "N", "N", "N", "N", "N", "Al", "Al", "Al", "Al", "Al", "Al", "Al", "Al", "Al", "N", "N", "N", "N", "N", "N", "N", "N", "N", "Al", "Al", "Al", "Al", "Al", "Al", "Al", "Al", "Al", "N", "N", "N", "N", "N", "N", "N", "N", "N", "Al", "Al", "Al", "Al", "Al", "Al", "Al", "Al", "Al", "N", "N", "N", "N", "N", "N", "N", "N", "N", "Al", "Al", "Al", "Al", "Al", "Al", "Al", "Al", "Al", "N", "N", "N", "N", "N", "N", "N", "N", "N", "Al", "Al", "Al", "Al", "Al", "Al", "Al", "Al", "Al", "N", "N", "N", "N", "N", "N", "N", "N", "N", "Al", "Al", "Al", "Al", "Al", "Al", "Al", "Al", "Al", "N", "N", "N", "N", "N", "N", "N", "N", "N", "Al", "Al", "Al", "Al", "Al", "Al", "Al", "Al", "Al", "N", "N", "N", "N", "N", "N", "N", "N", "N", "Al", "Al", "Al", "Al", "Al", "Al", "Al", "Al", "Al", "N", "N", "N", "N", "N", "N", "N", "N", "N", "B", "B", "B", "B", "B", "B", "B", "Ni", "Ni", "Ni", "Ni", "Ni", "Ni", "Ni", "B", "B", "Ni", "Ni", "B", "B", "B", "Ni", "Ni", "Ni", "Ni", "Ni", "Ni", "B", "B", "B", "B", "B", "Ni", "Ni", "Ni", "Ni", "Ni", "B", "B", "B", "B", "B", "Ni", "Ni", "Ni", "Ni", "Ni", "Ni", "Ni", "Ni", "Ni", "Ni", "B", "B", "B", "B", "B", "Ni", "Ni", "Ni", "Ni", "Ni", "B", "B", "B", "B", "B", "Ni", "Ni", "Ni", "Ni", "Ni", "B", "B", "B", "B", "B", "Ni", "Ni", "Ni", "Ni", "Ni", "Ni", "Ni", "Ni", "Ni", "Ni", "B", "B", "B", "B", "B", "Ni", "Ni", "Ni", "Ni", "Ni", "B", "B", "B", "B", "B", "Ni", "Ni", "Ni", "Ni", "Ni", "B", "B", "B", "B", "B", "Ni", "Ni", "Ni", "Ni", "Ni", "Ni", "Ni", "Ni", "Ni", "Ni", "B", "B", "B", "B", "B"], "cartesian_positions_angstrom": [[3.821, 5.286, -14.946], [-0.859, 3.695, -14.922], [2.222, 11.226, -14.905], [-2.414, 9.588, -14.9], [0.667, 7.467, -14.884], [4.048, 7.286, -14.768], [2.477, 3.526, -14.749], [-0.602, 5.676, -14.745], [-3.731, 7.827, -14.71], [0.936, 9.446, -14.701], [-0.302, 10.972, -14.371], [-0.288, 1.299, -14.374], [-1.859, 7.153, -14.342], [1.255, 5.049, -14.35], [2.793, 8.771, -14.323], [4.3, 6.141, -13.091], [-0.34, 4.504, -13.004], [-1.87, 10.435, -13.031], [-3.429, 6.649, -13.003], [1.24, 8.255, -12.913], [0.919, 12.71, -12.777], [-0.661, 8.892, -12.746], [0.949, 2.98, -12.781], [-1.563, 2.764, -12.747], [3.103, 4.414, -12.748], [-2.213, 5.131, -12.67], [-0.017, 6.498, -12.681], [1.534, 10.289, -12.702], [-3.138, 8.662, -12.671], [2.478, 6.751, -12.568], [-0.277, 10.976, -12.411], [-1.832, 7.19, -12.37], [-0.307, 1.298, -12.369], [1.268, 5.015, -12.343], [2.843, 8.807, -12.309], [3.078, 5.369, -10.322], [0.002, 0.016, -10.309], [1.526, 2.715, -10.32], [3.124, 10.731, -10.305], [4.647, 8.063, -10.306], [-0.006, 5.41, -10.278], [1.579, 8.039, -10.28], [-1.547, 8.077, -10.265], [0.032, 10.756, -10.259], [4.64, 6.261, -9.685], [0.028, 8.948, -9.677], [-0.024, 3.607, -9.679], [3.1, 3.57, -9.677], [1.59, 11.668, -9.686], [-3.102, 8.992, -9.675], [-1.562, 6.279, -9.64], [3.105, 8.957, -9.63], [1.552, 6.271, -9.624], [4.653, 6.271, -7.782], [-0.008, 3.591, -7.776], [3.102, 3.584, -7.778], [0.009, 8.958, -7.768], [1.568, 11.661, -7.778], [-3.106, 8.977, -7.773], [-1.557, 6.275, -7.749], [3.106, 8.962, -7.744], [1.555, 6.272, -7.74], [0.007, 10.759, -7.189], [4.661, 8.062, -7.169], [0.001, 0.003, -7.181], [1.547, 2.696, -7.173], [-1.554, 8.076, -7.173], [3.11, 5.372, -7.165], [3.104, 10.758, -7.158], [-0.004, 5.378, -7.159], [1.553, 8.066, -7.154], [-3.107, 5.38, -5.267], [-1.554, 8.074, -5.274], [0.001, 10.76, -5.284], [-1.551, 2.686, -5.274], [-0.002, 5.377, -5.268], [1.553, 8.068, -5.264], [-0.0, 0.0, -5.28], [1.552, 2.691, -5.277], [3.11, 5.376, -5.272], [1.551, 11.657, -4.678], [-3.108, 8.967, -4.679], [3.107, 3.583, -4.678], [3.108, 8.965, -4.675], [-1.553, 6.28, -4.676], [0.0, 8.969, -4.677], [4.66, 6.274, -4.676], [-0.0, 3.584, -4.674], [1.554, 6.273, -4.675], [1.553, 11.656, -2.781], [-3.106, 8.966, -2.781], [3.106, 3.586, -2.781], [3.106, 8.966, -2.781], [-1.553, 6.276, -2.781], [0.0, 8.966, -2.781], [4.659, 6.276, -2.781], [0.0, 3.586, -2.781], [1.553, 6.276, -2.781], [-3.106, 5.38, -2.193], [-1.553, 8.069, -2.193], [0.0, 10.759, -2.193], [-1.553, 2.69, -2.193], [0.0, 5.38, -2.193], [1.553, 8.069, -2.193], [0.0, 0.0, -2.193], [1.553, 2.69, -2.193], [3.106, 5.38, -2.193], [-3.106, 5.38, -0.294], [-1.553, 8.069, -0.294], [0.0, 10.759, -0.294], [-1.553, 2.69, -0.294], [0.0, 5.38, -0.294], [1.553, 8.069, -0.294], [0.0, 0.0, -0.294], [1.553, 2.69, -0.294], [3.106, 5.38, -0.294], [1.553, 11.656, 0.294], [-3.106, 8.966, 0.294], [3.106, 3.586, 0.294], [3.106, 8.966, 0.294], [-1.553, 6.276, 0.294], [0.0, 8.966, 0.294], [4.659, 6.276, 0.294], [0.0, 3.586, 0.294], [1.553, 6.276, 0.294], [1.553, 11.656, 2.193], [-3.106, 8.966, 2.193], [3.106, 3.586, 2.193], [3.106, 8.966, 2.193], [-1.553, 6.276, 2.193], [0.0, 8.966, 2.193], [4.659, 6.276, 2.193], [0.0, 3.586, 2.193], [1.553, 6.276, 2.193], [-3.106, 5.38, 2.781], [-1.553, 8.069, 2.781], [0.0, 10.759, 2.781], [-1.553, 2.69, 2.781], [0.0, 5.38, 2.781], [1.553, 8.069, 2.781], [0.0, 0.0, 2.781], [1.553, 2.69, 2.781], [3.106, 5.38, 2.781], [-3.107, 5.379, 4.677], [-1.556, 8.068, 4.676], [-0.005, 10.76, 4.672], [-1.556, 2.684, 4.679], [-0.002, 5.373, 4.671], [1.547, 8.063, 4.677], [-0.005, 0.006, 4.683], [1.553, 2.687, 4.682], [3.104, 5.378, 4.678], [1.547, 11.655, 5.259], [-3.103, 8.964, 5.278], [3.106, 3.587, 5.283], [3.1, 8.962, 5.264], [-1.547, 6.273, 5.277], [-0.004, 8.968, 5.273], [4.648, 6.275, 5.284], [-0.002, 3.584, 5.276], [1.546, 6.267, 5.278], [3.101, 8.955, 7.151], [1.54, 11.674, 7.144], [-0.012, 8.964, 7.163], [1.541, 6.248, 7.173], [-1.534, 6.274, 7.172], [-0.004, 3.576, 7.172], [-3.102, 8.96, 7.184], [4.64, 6.272, 7.194], [3.097, 3.593, 7.182], [-3.116, 5.385, 7.713], [1.538, 8.051, 7.744], [-0.005, 0.003, 7.74], [-1.563, 2.697, 7.763], [1.552, 2.691, 7.767], [0.003, 10.76, 7.785], [-1.542, 8.058, 7.792], [3.08, 5.374, 7.808], [-0.001, 5.354, 7.823], [-3.117, 5.412, 9.56], [1.508, 8.024, 9.613], [0.002, 0.102, 9.654], [4.66, 8.023, 9.672], [0.018, 10.774, 9.672], [1.535, 2.613, 9.667], [-1.597, 8.091, 9.715], [0.019, 5.306, 9.742], [3.1, 5.41, 9.746], [3.057, 9.001, 10.098], [1.586, 11.719, 10.184], [-1.57, 6.226, 10.212], [4.641, 6.269, 10.19], [0.016, 8.977, 10.243], [3.098, 3.557, 10.242], [-3.106, 8.96, 10.236], [-0.004, 3.491, 10.306], [1.516, 6.29, 10.338], [2.993, 8.893, 11.507], [1.732, 11.931, 11.606], [-1.593, 6.281, 11.663], [0.241, 8.873, 11.69], [2.98, 3.621, 11.667], [-0.06, 3.093, 11.817], [1.453, 6.414, 11.9], [4.859, 6.315, 12.227], [1.112, 1.27, 12.417], [-0.343, 7.162, 12.812], [-1.906, 3.318, 12.801], [2.58, 5.004, 12.872], [1.794, 8.382, 12.84], [1.024, 10.772, 12.912], [1.41, 3.24, 12.898], [1.376, 12.945, 12.964], [-2.986, 6.823, 12.973], [0.146, 4.796, 12.976], [3.101, 6.907, 13.046], [-1.719, 5.346, 13.178], [-0.142, 9.126, 13.298], [-1.379, 10.662, 13.232], [4.533, 4.413, 14.28], [-0.201, 2.602, 14.219], [-1.779, 8.522, 14.319], [2.898, 10.16, 14.354], [1.391, 6.48, 14.411], [1.672, 2.005, 14.41], [1.711, 11.726, 14.686], [-1.359, 4.213, 14.654], [0.158, 7.994, 14.767], [3.236, 5.811, 14.745], [-4.201, 8.35, 14.796], [-1.136, 6.205, 14.974], [3.499, 7.807, 14.923], [1.941, 3.983, 14.962], [0.374, 9.984, 15.056], [3.552, 4.578, 16.091], [-1.078, 3.001, 16.023], [2.025, 10.536, 16.132], [0.461, 6.769, 16.144], [-2.638, 8.939, 16.058], [-1.449, 10.654, 16.602], [4.767, 6.334, 16.426], [1.667, 8.505, 16.537], [0.12, 4.736, 16.527], [-2.998, 6.903, 16.488], [0.776, 12.063, 16.623], [0.762, 2.348, 16.516], [-2.319, 4.524, 16.623], [2.337, 6.134, 16.68], [-0.79, 8.295, 16.653], [0.41, 10.029, 17.082], [-4.255, 8.421, 16.944], [3.538, 7.875, 16.994], [1.947, 4.082, 17.02], [-1.143, 6.256, 17.029], [3.558, 4.625, 18.194], [-1.075, 3.006, 18.144], [2.019, 10.56, 18.197], [0.445, 6.788, 18.208], [-2.696, 8.968, 18.159], [2.235, 2.909, 18.453], [3.793, 6.657, 18.378], [0.694, 8.821, 18.445], [-0.88, 5.046, 18.412], [-3.97, 7.219, 18.375], [-0.534, 10.334, 18.863], [5.666, 6.02, 18.786], [2.585, 8.175, 18.812], [1.019, 4.43, 18.83], [-2.091, 6.584, 18.816], [4.008, 5.552, 19.932], [-0.659, 3.927, 19.922], [2.453, 11.479, 19.938], [0.911, 7.702, 19.946], [-2.204, 9.838, 19.944], [0.62, 12.139, 20.413], [0.622, 2.444, 20.382], [-2.486, 4.608, 20.398], [2.176, 6.215, 20.414], [-0.93, 8.361, 20.412], [2.802, 3.797, 20.435], [4.364, 7.57, 20.388], [1.258, 9.72, 20.424], [-0.307, 5.946, 20.426], [-3.407, 8.107, 20.398], [-0.582, 10.378, 20.911], [5.632, 6.085, 20.871], [2.53, 8.228, 20.882], [0.964, 4.458, 20.891], [-2.14, 6.62, 20.885], [3.97, 5.616, 22.006], [-0.7, 3.972, 22.002], [2.409, 11.52, 22.006], [0.859, 7.756, 22.009], [-2.261, 9.893, 22.014], [1.192, 13.039, 22.413], [1.191, 3.347, 22.421], [-1.913, 5.499, 22.414], [2.74, 7.114, 22.421], [-0.364, 9.278, 22.426], [-0.134, 11.318, 22.642], [-0.116, 1.618, 22.633], [2.992, 9.145, 22.628], [1.437, 5.374, 22.634], [-1.674, 7.532, 22.632], [3.016, 5.908, 23.821], [-1.644, 4.293, 23.818], [1.456, 11.834, 23.816], [-0.095, 8.065, 23.804], [1.459, 2.15, 23.836], [2.65, 3.874, 24.202], [4.21, 7.644, 24.189], [1.093, 9.792, 24.154], [-0.457, 6.028, 24.17], [-3.559, 8.174, 24.172], [4.871, 5.298, 24.338], [0.208, 3.681, 24.328], [-2.901, 5.816, 24.331], [1.766, 7.441, 24.309], [-1.35, 9.594, 24.349], [-0.14, 11.329, 24.719], [-0.134, 1.645, 24.708], [2.964, 9.164, 24.701], [1.41, 5.406, 24.699], [-1.695, 7.558, 24.706]]}}], "notes_on_the_results": {"notes": ["the search could add or remove atoms at the chemical potentials given, as if from a reservoir, and the interface energy includes what that gained; had the two crystals been their only source, with pure elements left over, the same cells would give 2.26 J/m², or less if those elements reacted in turn"]}, "run_times": ["structure search with the learned potential PET-MAD, 2 runs (241 to 324 atoms): 1,479 to 2,143 s each on 16 vCPUs (AMD EPYC).", "r²SCAN relaxation in our DFT code (324 atoms): 894 s on 16 vCPUs (AMD EPYC).", "r²SCAN single point in our DFT code (324 atoms): 5,989 s on 60 vCPUs (Intel Xeon)."]}